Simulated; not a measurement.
{"formula": "Mg4RhAu2", "space_group": "R-3m", "property": "Mössbauer parameters", "of": {"nucleus": "197Au"}, "method": {"name": "r²SCAN", "program": "dft", "known_error": "Those of linear gold(I) were 11 to 38% too small, and those of square-planar gold(III) up to 1.9 mm/s off, most of all where the measured one is near zero."}, "notes": ["Spin–orbit coupling is left out, which can move the gradients at and beside Au. In our tests it moved some heavy elements' by next to nothing, and Bi's in Bi₂Se₃ by over half.", "The line was fitted to shifts from −1.47 to +2.45 mm/s, so one outside that range may be further off."], "structure": {"cell": {"a": 4.481, "c": 22.013}, "sites": [["Mg", "6c", 0, 0, 0.1263], ["Mg", "6c", 0, 0, 0.376], ["Rh", "3a", 0, 0, 0], ["Au", "6c", 0, 0, 0.2518]], "relaxed_in": "r²SCAN", "starting_structure": "a calculated one from the Alexandria database"}, "values": {"sites": {"Au": {"isomer_shift_mm_per_s": null, "quadrupole_splitting_mm_per_s": -0.56, "Vzz_1e21_V_per_m2": -5.26, "asymmetry": 0, "Vzz_axis": "along c (towards a neighbouring Mg)"}}}, "ground_state": {"method": "r²SCAN", "program": "dft", "energy_above_hull_meV_per_atom": 5, "magnetic_order": "none"}, "notes_on_the_results": {"notes": ["The parameters are for atoms at rest. Velocities are for the γ ray of 77.3 keV. The splitting has the sign of eQVzz, for the ground level's tabulated quadrupole moment Q of +547 mb (Stone, IAEA, INDC(NDS)-0833, 2021).", "At Au the isomer shift comes out as +5.23 mm/s.", "By Löwdin's projections in the DFT code, Au's d orbitals hold 9.83 electrons, and dxy + dx²−y² − (dxz + dyz)/2 − dz² is 0.00, with z along the axis of Vzz. These counts move charge from anions to cations, so they compare only between sites with like neighbours, and to about 0.03 electron. A positive imbalance makes Vzz more positive, but uneven p orbitals, which aren't counted, often outweigh it.", "The isomer shift is against a source in Pt, from the density at the nucleus by a straight line that is fitted to the measured shifts of 12 sites. It misses those by nearly a fifth of their range, so the shift isn't given as a value."]}, "run_times": {"this_property": ["r²SCAN single point with electric field gradients (7 atoms, 2,916 k-points): 70 s on 4 vCPUs (Intel Xeon).", "r²SCAN single point with electric field gradients on a coarser k-mesh as a check (7 atoms, 1,372 k-points): 53 s on 4 vCPUs (Intel Xeon).", "r²SCAN single point (7 atoms, 864 k-points): 16 s on 4 vCPUs (AMD EPYC).", "Together these used 9.3 vCPU-minutes."]}}